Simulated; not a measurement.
{"formula": "La2Au3", "space_group": "R-3m", "property": "Bader charges", "method": {"name": "r²SCAN, with Bader's analysis of the density", "program": "our DFT code", "known_error": "In our tests on over 100 crystals, our DFT code's and VASP's mean charges of an element differed by 0.01 e in the median, and by about 0.3 e at most, in perchlorates, where our DFT code's match a calculation with all the electrons."}, "notes": ["Sites are numbered by element in the order of the structure's list, and are given only where an element's atoms differ by 0.05 e or more.", "A Bader charge is not an oxidation state: in a salt it's usually smaller, and in an alloy it also counts how the atoms share the space.", "Our own script averages the atoms' charges, and gives any maximum of the density on a bond between two like atoms of a non-metal or metalloid to those atoms.", "Electrons between the atoms, as in an electride, count as an atom's unless the density has a maximum there.", "The values leave out spin–orbit coupling."], "structure": {"cell": {"a": 4.72, "c": 20.832}, "sites": [["La", "6c", 0, 0, 0.4137], ["Au", "3a", 0, 0, 0], ["Au", "6c", 0, 0, 0.1667]], "relaxed_in": "r²SCAN", "starting_structure": "a calculated one from the Alexandria database"}, "values": {"mean_charges_e": {"La": 1.59, "Au": -1.06}, "charges_of_unlike_sites_e": {"Au1": -1.41, "Au2": -0.89}, "mean_basin_volumes_Å3": {"La": 23.3, "Au": 29.1}}, "ground_state": {"method": "r²SCAN", "program": "our DFT code", "energy_above_hull_meV_per_atom": 59, "magnetic_order": "none"}, "notes_on_the_results": {"notes": ["The remaining notes are on the crystal's structure and ground state.", "Another structure of this formula, one from Alexandria in space group Cmcm, lies 46 meV per atom below the crystal."]}, "run_times": {"this_property": ["Our DFT code, r²SCAN single point with Bader charges (5 atoms, 864 k-points): 19 s on 4 vCPUs (Intel Xeon)."]}}